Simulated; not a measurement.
{"formula": "Zr5Sn3N", "space_group": "P6_3/mcm", "property": "optical response and colour of a metal", "method": {"name": "r²SCAN", "program": "dft", "known_error": "In our tests on 21 metals, its reflectance near 633 nm missed the measured one by 4 percentage points in the median, but by 19 to 28 in copper, TiN and AuAl₂, and in an earlier test by 38 in VN."}, "notes": ["The spectrum is that of independent particles, without local fields or spin–orbit coupling. The free electrons' damping isn't calculated, but taken as 0.1 eV. The transitions between bands are smeared by 0.1 eV, and their lifetimes, which would smooth peaks and dips, are left out.", "A reflectance is a flat surface's at normal incidence, and the colour is that of its mirror reflection in daylight. They and ε are means over polarisations. The film is free-standing and has that mean ε, and the sunlight is AM1.5G. The sphere is far smaller than the wavelength, and a value for a range is a mean over photon energy.", "The lowest plasmon is taken as the first energy at which ε₁ rises through zero with an ε₂ under 2, or under 5 if that zero is sharp. The strongest peak of energy loss can lie far higher. Over 8 eV ε₁ often grazes zero, so the plasmon can be many eV wide, and another zero could have counted. Its energy hasn't been tested against measurement."], "values": {"unscreened_plasma_energy_of_free_electrons_eV": 2.51, "least_unscreened_plasma_energy_over_polarisations_eV": 2.15, "polarisation_of_plasmon_and_onset": "along c", "lowest_plasmon_eV": 16.73, "interband_onset_eV": null, "reflectance_percent": {"450 nm": 47, "550 nm": 47, "633 nm": 48, "650 nm": 49}, "permittivity_at_633_nm": {"ε1": 5.6, "ε2": 18}, "interband_ε2": {"0.5 eV": 34, "0.75 eV": 28, "1 eV": 23, "1.25 eV": 18, "1.5 eV": 21, "2 eV": 17, "3 eV": 15, "5 eV": 11}, "colour_CIELAB": {"L*": 74, "a*": 0, "b*": 0, "C*": 0}, "sunlight_absorbed_by_an_opaque_piece_percent": 50, "daylight_through_a_10_nm_film_percent": 25, "width_of_hyperbolic_range_eV": 0.0, "absorption_of_a_small_sphere_in_water_um2_per_um3": {"400 to 700 nm": 13, "700 to 1350 nm": 5.2}, "mean_interband_ε2_from_800_to_2500_nm": 24}, "structure": {"cell": {"a": 8.451, "c": 5.781}, "sites": [["Zr", "4d", "1/3", "2/3", 0], ["Zr", "6g", 0.2205, 0, 0.25], ["Sn", "6g", 0.5946, 0, 0.25], ["N", "2b", 0, 0, 0]], "relaxed_in": "r²SCAN", "starting_structure": "a calculated one from the Materials Project"}, "ground_state": {"method": "r²SCAN", "program": "dft", "energy_above_hull_meV_per_atom": 0, "magnetic_order": "none"}, "notes_on_the_results": {"notes": ["The free electrons' plasma energy is 2.51 eV (2.2 across c and 3.1 along c). The plasmon is given for light polarised along c, where the crystal conducts best. That polarisation's ε₁ first rises through zero at 1.14 eV, but with an ε₂ of 17 that is too damped to count as a plasmon. The lowest zero that is sharp, or has little loss, is the plasmon at 16.73 eV.", "For light polarised along c, the ε₂ of the transitions between bands is already over 1 at 0.3 eV, the lowest energy that is looked at, so no onset is given. A clear window, in which it stays under 1 just above the plasmon, is looked for only where the plasmon lies under 5 eV.", "At 633 nm, depending on the polarisation, it reflects 45% across c and 53% along c, a contrast of 8 points.", "The absorption of a small sphere of it in water has no strong, clear peak between 0.5 and 5 eV, but rises to 44 μm² per μm³ by 5 eV. The sphere's plasmon needs ε₁ near −3.5 and a small ε₂.", "From 4.76 eV to 5.43 eV, ε₁ is negative for one polarisation and positive for another, and that is the widest of several such stretches. But to count as hyperbolic it has to be larger in size than ε₂ in both, and no such range is 0.05 eV wide. Within that stretch it comes nearest at 5.24 eV, where ε is 0.82 + 11i across c and −1.5 + 9.8i along c."]}, "run_times": {"this_property": ["r²SCAN single point with independent-particle optics (18 atoms, 200 k-points, 153 empty bands): 74 min on 4 vCPUs (AMD EPYC)."]}}